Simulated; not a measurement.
{"formula": "Ti2RhPdAl2", "space_group": "P-6m2", "property": "Bader charges", "method": {"name": "r²SCAN, with Bader's analysis of the density", "program": "our DFT code", "known_error": "In our tests on over 100 crystals, our DFT code's and VASP's mean charges of an element differed by 0.01 e in the median, and by about 0.3 e at most, in perchlorates, where our DFT code's match a calculation with all the electrons."}, "notes": ["A Bader charge is not an oxidation state: in a salt it's usually smaller, and in an alloy it also counts how the atoms share the space.", "Our own script averages the atoms' charges, and gives any maximum of the density on a bond between two like atoms of a non-metal or metalloid to those atoms.", "Electrons between the atoms, as in an electride, count as an atom's unless the density has a maximum there."], "caution": "The crystal's structure or ground state is in some doubt; see the notes after the results.", "structure": {"cell": {"a": 4.439, "c": 5.243}, "sites": [["Ti", "2g", 0, 0, 0.24], ["Rh", "1c", "1/3", "2/3", 0], ["Pd", "1f", "2/3", "1/3", 0.5], ["Al", "1d", "1/3", "2/3", 0.5], ["Al", "1e", "2/3", "1/3", 0]], "relaxed_in": "r²SCAN", "starting_structure": "a calculated one from the Open Quantum Materials Database"}, "values": {"mean_charges_e": {"Ti": 1.14, "Rh": -2.75, "Pd": -2.24, "Al": 1.35}, "mean_basin_volumes_Å3": {"Ti": 10.9, "Rh": 26.0, "Pd": 24.4, "Al": 8.6}}, "ground_state": {"method": "r²SCAN", "program": "our DFT code", "energy_above_hull_meV_per_atom": 41, "magnetic_order": "antiferromagnetic", "kind_of_order_is_decided_in_this_method": false}, "notes_on_the_results": {"notes": ["The remaining notes are on the crystal's structure and ground state.", "The magnetic order is undecided, since the lowest states are too close to rank with confidence. Only some starts reach its moments, and DFT often gives such a metal moments that the real one lacks, so this one's may not be real."]}, "run_times": {"this_property": ["Our DFT code, r²SCAN single point with Bader charges (12 atoms, 605 k-points, spin-polarised): 33 s on 16 vCPUs (AMD EPYC)."]}}